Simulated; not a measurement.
{"formula": "Rh2WO6", "space_group": "P4_2/mnm", "property": "Raman spectrum", "method": {"name": "harmonic modes at Γ, from force constants by perturbation theory in r²SCAN", "program": "The DFT code, with our own scripts for the modes and their symmetries", "known_error": "In our tests on 8 metals, half of 23 measured Raman lines were met within 2.1%, but three were 13 to 15% off."}, "notes": ["Only a few kinds of bond are examined in naming a mode's motion, so it may also stretch others.", "The lines' areas aren't calculated.", "The k-points can move a metal's low modes far: in our tests a denser mesh raised one by half in one metal, and made a large imaginary one real in another.", "The values leave out spin–orbit coupling."], "caution": "Some of these results are doubtful; see the notes after them.", "values": {"lines_allowed_by_symmetry": 16, "strongest_line_cm-1": null, "strongest_line_percent_of_area": null, "strongest_line_efficiency_1e-9_per_cm_per_sr": null, "total_efficiency_1e-9_per_cm_per_sr": null, "lines": [{"frequency_cm-1": 128, "symmetry": "B1g", "kinetic_energy_and_motion": "O 100%"}, {"frequency_cm-1": 180, "symmetry": "Eg", "kinetic_energy_and_motion": "Rh 85%"}, {"frequency_cm-1": 262, "symmetry": "Eg", "kinetic_energy_and_motion": "Rh 97%"}, {"frequency_cm-1": 273, "symmetry": "B2g", "kinetic_energy_and_motion": "Rh 87%"}, {"frequency_cm-1": 292, "symmetry": "A1g", "kinetic_energy_and_motion": "Rh 97%"}, {"frequency_cm-1": 322, "symmetry": "Eg", "kinetic_energy_and_motion": "O 98%"}, {"frequency_cm-1": 410, "symmetry": "B1g", "kinetic_energy_and_motion": "O 100%"}, {"frequency_cm-1": 463, "symmetry": "Eg", "kinetic_energy_and_motion": "O 91%; stretches Rh–O"}, {"frequency_cm-1": 561, "symmetry": "Eg", "kinetic_energy_and_motion": "O 98%; stretches Rh–O"}, {"frequency_cm-1": 562, "symmetry": "A1g", "kinetic_energy_and_motion": "O 97%; stretches Rh–O"}, {"frequency_cm-1": 610, "symmetry": "B2g", "kinetic_energy_and_motion": "O 89%; stretches Rh–O"}, {"frequency_cm-1": 680, "symmetry": "A1g", "kinetic_energy_and_motion": "O 100%; stretches Rh–O and W–O"}, {"frequency_cm-1": 693, "symmetry": "Eg", "kinetic_energy_and_motion": "O 96%; stretches Rh–O and W–O"}, {"frequency_cm-1": 697, "symmetry": "B2g", "kinetic_energy_and_motion": "O 99%; stretches W–O and Rh–O"}, {"frequency_cm-1": 816, "symmetry": "B2g", "kinetic_energy_and_motion": "O 99%; stretches W–O and Rh–O"}, {"frequency_cm-1": 826, "symmetry": "A1g", "kinetic_energy_and_motion": "O 99%; stretches W–O and Rh–O"}], "optical_modes_by_where_symmetry_allows_them": {"Raman": "4A1g + 2B1g + 4B2g + 6Eg", "infrared": "4A2u + 8Eu", "neither Raman nor infrared": "A1u + 2A2g + 5B1u + B2u"}}, "structure": {"cell": {"a": 4.619, "c": 9.093}, "sites": [["Rh", "4e", 0, 0, 0.3318], ["W", "2a", 0, 0, 0], ["O", "4f", 0.2999, 0.2999, 0], ["O", "8j", 0.3041, 0.3041, 0.344]], "relaxed_in": "r²SCAN", "starting_structure": "a calculated one from the Materials Cloud three-dimensional crystals database, as copied in the data set Massive Atomic Diversity"}, "ground_state": {"method": "r²SCAN", "program": "dft", "energy_above_hull_meV_per_atom": 0, "magnetic_order": "none"}, "notes_on_the_results": {"notes": ["In r²SCAN the crystal has no gap, so any laser would be in resonance.", "Its harmonic spectrum, by frozen waves, has a mode of 74i cm⁻¹ at X, so the crystal may distort at 0 K, and all of this is for the undistorted structure.", "The remaining notes are on the crystal's structure and ground state.", "The ground state's bands, in r²SCAN, touch or overlap only slightly, and that functional can close a real gap."]}, "run_times": {"this_property": ["r²SCAN DFPT Γ-point phonons with their ground state (18 atoms, 486 k-points): 26 min on 16 vCPUs (AMD EPYC)."]}}